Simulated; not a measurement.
{"formula": "BeIn2Cl4", "space_group": "I-42m", "property": "band gap", "method": {"name": "HSE06, without phonons or spin–orbit coupling, but for the values that name the coupling", "program": "dft", "known_error": "In our tests on 31 oxides and halides of Zn, Cd, Ga, In, Ge, Sn or Sb, HSE06's gap was nearly always narrower than the measured one, by 0.55 eV on average."}, "notes": ["Coordinates of k are in the reciprocal axes of the conventional cell."], "structure": {"cell": {"a": 7.667, "c": 5.585}, "sites": [["Be", "2a", 0, 0, 0], ["In", "4d", 0, 0.5, 0.25], ["Cl", "8i", 0.15, 0.15, 0.2177]], "relaxed_in": "r²SCAN+rVV10", "starting_structure": "a calculated one from the Alexandria database"}, "values": {"band_gap_eV": 0.58, "gap_type": "direct", "valence_top_at": "zone-boundary point k = (1, 0, 0)", "conduction_bottom_at": "zone-boundary point k = (1, 0, 0)", "least_direct_gap_eV": 0.58, "band_gap_with_spin_orbit_eV": 0.6}, "ground_state": {"method": "r²SCAN+rVV10", "program": "dft", "energy_above_hull_meV_per_atom": 0, "band_gap_eV": 0.35, "magnetic_order": "none"}, "notes_on_the_results": {"notes": ["The gap with spin–orbit coupling is HSE06's, plus the 0.02 eV that the coupling adds to the gap in r²SCAN on this structure.", "The remaining notes are on the crystal's structure and ground state.", "The crystal's relaxation began in space group Fmm2 with 7 atoms in the primitive cell, and ended within 0.03 Å of the higher symmetry of space group I-42m."]}, "run_times": {"this_property": ["HSE06 single point with band energies (7 atoms, 5×5×5 k-mesh, bands at 2 k-points): 24 s on 16 vCPUs (Intel Xeon).", "r²SCAN single point, 2 runs (7 atoms): 6 s (4×4×4 k-mesh) and 11 s (256 k-points) on 4 vCPUs (Intel Xeon).", "r²SCAN single point with band energies, 2 runs (7 atoms, 160 k-points): 9 s (bands at 3 k-points) and 19 s (bands at 89 k-points) on 4 vCPUs (Intel Xeon).", "r²SCAN+SOC single point with band energies (7 atoms, 96 k-points, with a search for the band edges over many further k-points): 22 s on 16 vCPUs (Intel Xeon).", "Together these used 15 vCPU-minutes.", "Of these, the runs added for a study of the band edges with spin–orbit coupling (methods run: r²SCAN, r²SCAN+SOC) used 8.9 vCPU-minutes.", "A calculation may also rest on runs that weren't added for it."]}}